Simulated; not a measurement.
{"formula": "GdVO4", "space_group": "I4_1/amd", "property": "magnetic order and moments", "units": {"net spin moment": "μB per formula unit", "spin moment of Gd": "μB"}, "notes": ["An atom's calculated moment is the spin within a sphere whose radius is about 0.4 of its shortest bond. That isn't what is measured: in an ionic crystal it leaves out part of the ion's spin, a tenth in one test. So no difference from a measured moment is worked out.", "The measured volume is a single paper's, mostly at room temperature, and other papers' can differ from it by 1 or 2%.", "A ground state's magnetic order is among collinear orders.", "A ground state's net spin moment is of the spins alone.", "A ground state's spin moment of Gd is of the spin within an atomic sphere.", "A hybrid's magnetic order is among a few collinear orders from r²SCAN's search.", "The starting structure is a measured one from the Crystallography Open Database, with 12 atoms in the primitive cell.", "The ground states with a U are in PBE+U (U = 2.4 eV on V).", "Each ground state has the lowest of a few collinear magnetic orders, which needn't be the real crystal's.", "A method without structure_from relaxed the crystal itself. Its time sums all of its runs on this crystal, with any search of magnetic orders. A method with structure_from starts from that ground state, whose runs its time leaves out, and so does one with relaxed_again_from, which then relaxes the crystal by its own method. Runs on elements and free atoms, which many crystals share, are mostly left out too. Machines differ, so like runs' times can differ severalfold. K-points are counted before symmetry."], "calculated": {"the local density approximation": [{"method": "LDA", "program": "our DFT code", "qualified_as": {"net spin moment": "in its own antiferromagnetic order"}, "values": {"magnetic order": "antiferromagnetic", "net spin moment": 0.0, "spin moment of Gd": 6.79}, "vCPU_hours": 0.23, "longest_run": "Our DFT code, LDA single point (48 atoms, 16 k-points, spin-polarised, light settings): 27 s on 4 vCPUs (AMD EPYC)"}], "GGAs": [{"method": "AM05", "program": "VASP 6.6.1", "qualified_as": {"net spin moment": "in its own antiferromagnetic order"}, "values": {"magnetic order": "antiferromagnetic", "net spin moment": 0.0, "spin moment of Gd": 6.82}}, {"method": "BLYP", "program": "our DFT code", "qualified_as": {"net spin moment": "in its own antiferromagnetic order"}, "values": {"magnetic order": "antiferromagnetic", "net spin moment": 0.0, "spin moment of Gd": 6.83}, "vCPU_hours": 0.18, "longest_run": "Our DFT code, BLYP single point with band energies (12 atoms, 6×6×6 k-mesh, bands at 60 k-points, spin-polarised): 26 s on 4 vCPUs (AMD EPYC)"}, {"method": "PBE", "program": "our DFT code", "qualified_as": {"net spin moment": "in its own antiferromagnetic order"}, "values": {"magnetic order": "antiferromagnetic", "net spin moment": 0.0, "spin moment of Gd": 6.83}, "vCPU_hours": 0.19, "longest_run": "Our DFT code, PBE single point with band energies (12 atoms, 6×6×6 k-mesh, bands at 60 k-points, spin-polarised): 25 s on 4 vCPUs (AMD EPYC)"}, {"method": "PBEsol", "program": "our DFT code", "qualified_as": {"net spin moment": "in its own antiferromagnetic order"}, "values": {"magnetic order": "antiferromagnetic", "net spin moment": 0.0, "spin moment of Gd": 6.81}, "vCPU_hours": 0.24, "longest_run": "Our DFT code, PBEsol single point with band energies (12 atoms, 256 k-points, bands at 60 k-points, spin-polarised): 27 s on 4 vCPUs (AMD EPYC)"}, {"method": "revPBE", "program": "our DFT code", "qualified_as": {"net spin moment": "in its own antiferromagnetic order"}, "values": {"magnetic order": "antiferromagnetic", "net spin moment": 0.0, "spin moment of Gd": 6.84}, "vCPU_hours": 0.2, "longest_run": "Our DFT code, revPBE single point with band energies (12 atoms, 6×6×6 k-mesh, bands at 60 k-points, spin-polarised): 26 s on 4 vCPUs (AMD EPYC)"}, {"method": "RPBE", "program": "our DFT code", "qualified_as": {"net spin moment": "in its own antiferromagnetic order"}, "values": {"magnetic order": "antiferromagnetic", "net spin moment": 0.0, "spin moment of Gd": 6.84}, "vCPU_hours": 0.19, "longest_run": "Our DFT code, RPBE single point with band energies (12 atoms, 6×6×6 k-mesh, bands at 60 k-points, spin-polarised): 23 s on 4 vCPUs (AMD EPYC)"}], "GGAs with dispersion forces": [{"method": "BEEF-vdW", "program": "VASP 6.6.1", "qualified_as": {"magnetic order": "undecided"}, "values": {"magnetic order": "ferromagnetic", "net spin moment": 7.0, "spin moment of Gd": 6.86}}, {"method": "optB86b-vdW", "program": "VASP 6.6.1", "qualified_as": {"net spin moment": "in its own antiferromagnetic order"}, "values": {"magnetic order": "antiferromagnetic", "net spin moment": 0.0, "spin moment of Gd": 6.82}}, {"method": "optB88-vdW", "program": "VASP 6.6.1", "qualified_as": {"net spin moment": "in its own antiferromagnetic order"}, "values": {"magnetic order": "antiferromagnetic", "net spin moment": 0.0, "spin moment of Gd": 6.82}}, {"method": "PBE+D3", "program": "our DFT code", "qualified_as": {"net spin moment": "in its own antiferromagnetic order"}, "values": {"magnetic order": "antiferromagnetic", "net spin moment": 0.0, "spin moment of Gd": 6.82}, "vCPU_hours": 0.17, "longest_run": "Our DFT code, PBE+D3 single point with band energies (12 atoms, 6×6×6 k-mesh, bands at 60 k-points, spin-polarised): 26 s on 4 vCPUs (AMD EPYC)"}, {"method": "rev-vdW-DF2", "program": "VASP 6.6.1", "qualified_as": {"net spin moment": "in its own antiferromagnetic order"}, "values": {"magnetic order": "antiferromagnetic", "net spin moment": 0.0, "spin moment of Gd": 6.82}}, {"method": "revPBE+D3", "program": "our DFT code", "qualified_as": {"net spin moment": "in its own antiferromagnetic order"}, "values": {"magnetic order": "antiferromagnetic", "net spin moment": 0.0, "spin moment of Gd": 6.82}, "vCPU_hours": 0.17, "longest_run": "Our DFT code, revPBE+D3 single point with band energies (12 atoms, 6×6×6 k-mesh, bands at 60 k-points, spin-polarised): 25 s on 4 vCPUs (AMD EPYC)"}, {"method": "rVV10", "program": "VASP 6.6.1", "qualified_as": {"net spin moment": "in its own antiferromagnetic order"}, "values": {"magnetic order": "antiferromagnetic", "net spin moment": 0.0, "spin moment of Gd": 6.82}}, {"method": "vdW-DF-cx", "program": "VASP 6.6.1", "qualified_as": {"net spin moment": "in its own antiferromagnetic order"}, "values": {"magnetic order": "antiferromagnetic", "net spin moment": 0.0, "spin moment of Gd": 6.82}}, {"method": "vdW-DF2", "program": "VASP 6.6.1", "qualified_as": {"net spin moment": "in its own antiferromagnetic order"}, "values": {"magnetic order": "antiferromagnetic", "net spin moment": 0.0, "spin moment of Gd": 6.84}}, {"method": "vdW-DF3-opt2", "program": "VASP 6.6.1", "qualified_as": {"net spin moment": "in its own antiferromagnetic order"}, "values": {"magnetic order": "antiferromagnetic", "net spin moment": 0.0, "spin moment of Gd": 6.82}}], "meta-GGAs": [{"method": "LAK", "program": "VASP 6.6.1", "qualified_as": {"net spin moment": "in its own antiferromagnetic order"}, "values": {"magnetic order": "antiferromagnetic", "net spin moment": 0.0, "spin moment of Gd": 6.93}}, {"method": "r²SCAN", "program": "our DFT code", "qualified_as": {"net spin moment": "in its own antiferromagnetic order"}, "values": {"magnetic order": "antiferromagnetic", "net spin moment": 0.0, "spin moment of Gd": 6.88}, "vCPU_hours": 0.27, "longest_run": "Our DFT code, r²SCAN single point with band energies (12 atoms, 6×6×6 k-mesh, bands at 4 k-points, spin-polarised): 25 s on 4 vCPUs (Intel Xeon 6975P-C)"}, {"method": "r²SCAN", "program": "VASP 6.6.1", "qualified_as": {"net spin moment": "in its own antiferromagnetic order"}, "values": {"magnetic order": "antiferromagnetic", "net spin moment": 0.0, "spin moment of Gd": 6.88}}, {"method": "r²SCAN+D3", "program": "our DFT code", "qualified_as": {"net spin moment": "in its own antiferromagnetic order"}, "values": {"magnetic order": "antiferromagnetic", "net spin moment": 0.0, "spin moment of Gd": 6.88}, "vCPU_hours": 0.32, "longest_run": "Our DFT code, r²SCAN+D3 single point with band energies (12 atoms, 256 k-points, bands at 60 k-points, spin-polarised): 26 s on 16 vCPUs (Intel Xeon)"}, {"method": "r²SCAN+D4", "program": "our DFT code", "qualified_as": {"net spin moment": "in its own antiferromagnetic order"}, "values": {"magnetic order": "antiferromagnetic", "net spin moment": 0.0, "spin moment of Gd": 6.88}, "vCPU_hours": 0.24, "longest_run": "Our DFT code, r²SCAN+D4 relaxation (12 atoms, 4×4×4 k-mesh, spin-polarised, 6 steps): 26 s on 4 vCPUs (AMD EPYC)"}, {"method": "r²SCAN+rVV10", "program": "our DFT code", "qualified_as": {"net spin moment": "in its own antiferromagnetic order"}, "values": {"magnetic order": "antiferromagnetic", "net spin moment": 0.0, "spin moment of Gd": 6.87}, "vCPU_hours": 0.31, "longest_run": "Our DFT code, r²SCAN+rVV10 relaxation (12 atoms, 32 k-points, spin-polarised, 6 steps): 18 s on 4 vCPUs (AMD EPYC)"}], "functionals with a Hubbard U": [{"method": "PBE+U", "program": "our DFT code", "qualified_as": {"net spin moment": "in its own antiferromagnetic order"}, "values": {"magnetic order": "antiferromagnetic", "net spin moment": 0.0, "spin moment of Gd": 6.83}, "vCPU_hours": 0.21, "longest_run": "Our DFT code, PBE+U single point with band energies (12 atoms, 6×6×6 k-mesh, bands at 60 k-points, spin-polarised): 28 s on 4 vCPUs (AMD EPYC)"}], "hybrid functionals": [{"method": "B3LYP", "program": "our DFT code", "qualified_as": {"magnetic order": "undecided", "net spin moment": "in its own antiferromagnetic order"}, "values": {"magnetic order": "antiferromagnetic", "net spin moment": 0.0, "spin moment of Gd": 6.89}, "vCPU_hours": 1.8, "longest_run": "Our DFT code, B3LYP single point (12 atoms, 3×3×3 k-mesh, spin-polarised): 95 s on 16 vCPUs (AMD EPYC)"}, {"method": "HSE06", "program": "our DFT code", "qualified_as": {"magnetic order": "undecided", "net spin moment": "in its own antiferromagnetic order"}, "values": {"magnetic order": "antiferromagnetic", "net spin moment": 0.0, "spin moment of Gd": 6.89}, "vCPU_hours": 1.7, "longest_run": "Our DFT code, HSE06 relaxation (12 atoms, 3×3×3 k-mesh, spin-polarised, 6 steps): 74 s on 16 vCPUs (Intel Xeon)"}, {"method": "HSE06+D3", "program": "our DFT code", "qualified_as": {"magnetic order": "undecided", "net spin moment": "in its own antiferromagnetic order"}, "values": {"magnetic order": "antiferromagnetic", "net spin moment": 0.0, "spin moment of Gd": 6.88}, "vCPU_hours": 1.1, "longest_run": "Our DFT code, HSE06+D3 single point (12 atoms, 3×3×3 k-mesh, spin-polarised): 40 s on 16 vCPUs (AMD EPYC)"}, {"method": "HSEsol", "program": "our DFT code", "qualified_as": {"magnetic order": "undecided", "net spin moment": "in its own antiferromagnetic order"}, "values": {"magnetic order": "antiferromagnetic", "net spin moment": 0.0, "spin moment of Gd": 6.88}, "vCPU_hours": 3.8, "longest_run": "Our DFT code, HSEsol relaxation (12 atoms, 3×3×3 k-mesh, spin-polarised, 6 steps): 5.6 min on 16 vCPUs (Intel Xeon)"}, {"method": "PBE0", "program": "our DFT code", "qualified_as": {"magnetic order": "undecided", "net spin moment": "in its own antiferromagnetic order"}, "values": {"magnetic order": "antiferromagnetic", "net spin moment": 0.0, "spin moment of Gd": 6.89}, "vCPU_hours": 1.6, "longest_run": "Our DFT code, PBE0 relaxation (12 atoms, 3×3×3 k-mesh, spin-polarised, 6 steps): 78 s on 16 vCPUs (Intel Xeon)"}, {"method": "r²SCAN0", "program": "our DFT code", "qualified_as": {"magnetic order": "undecided", "net spin moment": "in its own antiferromagnetic order"}, "values": {"magnetic order": "antiferromagnetic", "net spin moment": 0.0, "spin moment of Gd": 6.92}, "vCPU_hours": 1.5, "longest_run": "Our DFT code, r²SCAN0 relaxation (12 atoms, 3×3×3 k-mesh, spin-polarised, 5 steps): 59 s on 16 vCPUs (Intel Xeon)"}, {"method": "r²SCANh", "program": "our DFT code", "qualified_as": {"magnetic order": "undecided", "net spin moment": "in its own antiferromagnetic order"}, "values": {"magnetic order": "antiferromagnetic", "net spin moment": 0.0, "spin moment of Gd": 6.9}, "vCPU_hours": 1.3, "longest_run": "Our DFT code, r²SCANh relaxation (12 atoms, 3×3×3 k-mesh, spin-polarised, 5 steps): 39 s on 16 vCPUs (AMD EPYC)"}]}, "without_a_value": [{"methods": ["SCAN in VASP"], "why": "Our set-up doesn't run it."}, {"methods": ["revTPSS in VASP"], "why": "Our set-up doesn't run it."}, {"methods": ["MS2 in VASP"], "why": "Our set-up doesn't run it."}, {"methods": ["OFR2 in VASP"], "why": "Our set-up doesn't run it."}]}